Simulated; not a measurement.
{"formula": "Fe3Co", "space_group": "P2/m", "property": "Bader charges", "method": {"name": "r²SCAN, with Bader's analysis of the density", "program": "our DFT code", "known_error": "In our tests on over 100 crystals, our DFT code's and VASP's mean charges of an element differed by 0.01 e in the median, and by about 0.3 e at most, in perchlorates, where our DFT code's match a calculation with all the electrons."}, "notes": ["A Bader charge is not an oxidation state: in a salt it's usually smaller, and in an alloy it also counts how the atoms share the space.", "Our own script averages the atoms' charges, and gives any maximum of the density on a bond between two like atoms of a non-metal or metalloid to those atoms.", "Electrons between the atoms, as in an electride, count as an atom's unless the density has a maximum there.", "The remaining notes are on the crystal's structure and ground state.", "r²SCAN puts the magnetic metals Cr, Fe and Co too low in energy beside many of their compounds, so one that has been made can seem unstable, most of all where that element is among its competing phases.", "r²SCAN can give a metal moments that are too large, or that the real one lacks, and can choose the wrong order."], "caution": "The crystal's structure or ground state is in some doubt; see the notes after the results.", "values": {"mean_charges_e": {"Fe": 0.07, "Co": -0.2}, "mean_basin_volumes_Å3": {"Fe": 11.4, "Co": 11.8}}, "structure": {"cell": {"a": 2.473, "b": 4.007, "c": 4.708, "beta": 100.41}, "sites": [["Fe", "1a", 0, 0, 0], ["Fe", "2n", 0.2592, 0.5, 0.7492], ["Co", "1g", 0.5, 0, 0.5]], "relaxed_in": "r²SCAN", "starting_structure": "a calculated one from the Alexandria database"}, "ground_state": {"method": "r²SCAN", "program": "our DFT code", "energy_above_hull_meV_per_atom": 29, "magnetic_order": "ferromagnetic"}, "notes_on_the_results": {"notes": ["The remaining notes are on the crystal's structure and ground state.", "Another structure of this formula, one from the Materials Project in space group P4/mmm, lies 24 meV per atom below the crystal."]}, "run_times": {"this_property": ["Our DFT code, r²SCAN single point with Bader charges (4 atoms, 4,620 k-points, spin-polarised): 61 s on 16 vCPUs (AMD EPYC)."]}}